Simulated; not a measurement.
{"formula": "Al4Sb3As", "space_group": "P-43m", "property": "a calculation that gave no result", "of": {"calculation": "a search for hops in a learned potential", "settings": {"ion": "As", "by": "interstitial"}}, "method": {"name": "a search for hops in a learned potential, for the crystal as relaxed in r²SCAN+rVV10", "program": "UPET 0.3.1, and the DFT code"}, "notes": ["The remaining notes are on the crystal's structure and ground state.", "Without spin–orbit coupling, a narrow gap in r²SCAN+rVV10 of a compound of Sb, Te, Hg or Tl can be too wide as well as too narrow.", "With spin–orbit coupling a gap in r²SCAN+rVV10 is usually too narrow, so it needn't be nearer the real one than the gap without."], "structure": {"cell": {"a": 6.035}, "sites": [["Al", "4e", 0.2402, 0.2402, 0.2402], ["Sb", "3c", 0, 0.5, 0.5], ["As", "1a", 0, 0, 0]], "relaxed_in": "r²SCAN+rVV10", "starting_structure": "an ordered model of a disordered alloy, made by putting other elements into a structure from the Materials Project or the Crystallography Open Database and relaxing it with the learned potential PET-OMat"}, "ground_state": {"method": "r²SCAN+rVV10", "program": "dft", "energy_above_hull_meV_per_atom": 25, "magnetic_order": "none"}, "notes_on_the_results": {"notes": ["No barrier is given for interstitial As, since the learned potential PET-MAD lets the extra As bond to another, as a neutral atom would and an ion wouldn't, so it may have missed the ion's own hops. So DFT had no sound path to calculate. The search ran in the learned potential PET-MAD, in a supercell of 64 atoms that repeats every 12.1 Å, with the crystal's lattice held. The interstitial and its saddles were then relaxed again in a cell of 256 atoms (20.9 Å), whose energies are given. The potential has no notion of charge. The interstitial can rest in several forms. Form A is a pair of As atoms 2.42 Å apart that share one As site. Form B, which is 0.23 eV higher, is at (0.13, 0.13, 0.48), with 1 Al at 2.33 Å and 2 Sb at 2.63 Å. Form C, which is 0.35 eV higher, is at (0.14, 0.34, 0.58), with 2 Al at 2.39 to 2.50 Å and 1 Sb at 2.58 Å (1 atom of Sb has moved 1.4 Å). Form D, which is 0.43 eV higher, is at (0.50, 0.50, 0.50), with 4 Al at 2.84 Å and 6 Sb at 3.03 to 3.07 Å. Energies are counted from the interstitial's lowest form. The interstitial's lowest hops are one from form A to form A, of 1.76 Å along ⟨110⟩, with its saddle at 0.34 eV; one from form B to form C, of 1.47 Å, at 0.42 eV; one from form B to form B, of 1.53 Å, at 0.60 eV; one from form B to form B, of 2.14 Å along ⟨110⟩, at 0.60 eV. Of 8 candidate hops, 6 were followed to a saddle, and 2 of those proved to be several hops in a row. As the potential relaxes them, without DFT, the hops that it followed to a saddle cross the crystal in all three directions at 0.60 eV. That figure doesn't count as a value. As the potential relaxes it, a form of the interstitial has equivalent places 0.6 Å apart, which the search counts as one. No saddle was sought for the step between them, so if the path needs that step, the barrier may be higher. Every barrier, place, length and energy here, but the perfect crystal's, comes from structures that the learned potential relaxed and DFT didn't. In the supercell the potential has 0.57 eV for the saddle that limits its own easiest path, and on the same structures, with no atom moved, a second potential, PET-OMat, has 0.40 eV."]}, "run_times": {"this_calculation": ["The learned potential PET-MAD, relaxations and nudged elastic bands for an interstitial's hops (65 atoms, at least 6 paths, minima and saddles relaxed again with 257 atoms): 6.9 min on 16 vCPUs (Intel Xeon)."]}}